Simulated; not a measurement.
{"formula": "La2Pd4Sn3", "space_group": "Cmce", "property": "Bader charges", "method": {"name": "r²SCAN, with Bader's analysis of the density", "program": "our DFT code", "known_error": "In our tests on over 100 crystals, our DFT code's and VASP's mean charges of an element differed by 0.01 e in the median, and by about 0.3 e at most, in perchlorates, where our DFT code's match a calculation with all the electrons."}, "notes": ["Sites are numbered by element in the order of the structure's list, and are given only where an element's atoms differ by 0.05 e or more.", "A Bader charge is not an oxidation state: in a salt it's usually smaller, and in an alloy it also counts how the atoms share the space.", "Our own script averages the atoms' charges, and gives any maximum of the density on a bond between two like atoms of a non-metal or metalloid to those atoms.", "Electrons between the atoms, as in an electride, count as an atom's unless the density has a maximum there.", "The values leave out spin–orbit coupling."], "structure": {"cell": {"a": 6.386, "b": 16.592, "c": 7.394}, "sites": [["La", "8f", 0, 0.1056, 0.421], ["Pd", "8e", 0.25, 0.4293, 0.25], ["Pd", "8f", 0, 0.1694, 0.0127], ["Sn", "4a", 0, 0, 0], ["Sn", "8e", 0.25, 0.2614, 0.25]], "relaxed_in": "r²SCAN", "starting_structure": "a calculated one from the Alexandria database"}, "values": {"mean_charges_e": {"La": 1.5, "Pd": -0.82, "Sn": 0.09}, "charges_of_unlike_sites_e": {"Pd1": -0.78, "Pd2": -0.85, "Sn1": 0.05, "Sn2": 0.11}, "mean_basin_volumes_Å3": {"La": 22.3, "Pd": 21.4, "Sn": 21.9}}, "ground_state": {"method": "r²SCAN", "program": "our DFT code", "energy_above_hull_meV_per_atom": 42, "magnetic_order": "none"}, "run_times": {"this_property": ["Our DFT code, r²SCAN single point with Bader charges (18 atoms, 216 k-points): 41 s on 16 vCPUs (Intel Xeon)."]}}